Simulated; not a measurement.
{"molecule": "ZrCl2(NEt2)", "what": "How dichloro(diethylamido)zirconium ionises, takes up an electron and breaks into ions, in the gas", "formula": "C4H10Cl2NZr", "ligands": {"NEt2": "diethylamido"}, "about": "Each species is calculated as one molecule in vacuum, in its lowest form found. Molecules are chosen to fill series, and some have never been made.", "series": ["The ions of MCl2(NEt2), in the gas", "The ions of ZrCl2X, in the gas", "The ions of ZrClₙ(NEt2), in the gas", "The ions of ZrCl₃₋ₙ(NEt2)ₙ, in the gas", "Ions by the loss of Cl from MCl2(NEt2), in the gas", "Ions by the loss of Cl from ZrCl2X, in the gas", "Ions by the loss of NEt2 from MCl2(NEt2), in the gas", "Ions by the loss of X from ZrCl2X, in the gas", "Ions by the loss of NEt2 from ZrClₙ(NEt2), in the gas"], "method": {"program": "PySCF 2.15.1, with density fitting. Our own code converges most of its orbitals, by direct minimisation, moves the atoms, and does some of its sums in a faster order.", "structures": "Relaxed in ωB97X-D3(BJ) and def2-TZVP (def2-SVP on C and H past 12 atoms), with core potentials beyond Kr, and with diffuse s and p functions for an anion. Differences of its forces gave the harmonic vibrations. Hirshfeld's charges and spins rest on spherical, spin-restricted Hartree–Fock atoms in their ground configurations, with fractional fillings.", "search": "A neutral's shapes, conformers and spins were searched with the learned potential OrbMol-v2, and then with DFT. Each ion was relaxed in its likely spins, first in def2-SVP, from the neutral's structure, from forms that the potential proposed and, with up to 8 atoms, from stretched and bent ones. It's the lowest form that any start reached, even if its bonds changed. Other isomers weren't searched for, and may lie lower.", "energies": "Differences of single points on those structures, with all electrons and scalar relativity (X2C), in x2c-TZVPPall with diffuse s, p and d functions (on H, x2c-TZVPall with a diffuse s). Each electronic state is the lowest found in ωB97X-D3(BJ), and the other methods start from it. Open shells are unrestricted, and so is a singlet where that was found to lower it. The main method is ωB97M-V, whose VV10 term is added after convergence, and B2GP-PLYP is a double hybrid. Each species has the spin that is lowest in ωB97M-V, unless all three other functionals put another lower. PBE0, and r²SCAN more so, tend to spread a hole or an extra electron too widely, which makes such ions too stable. An anion counts only if it holds its electron, in ωB97M-V and at its own structure, since the energy of one that doesn't depends on the basis.", "shared_terms": "Every method's value includes the same spin–orbit shift, from two-component X2C with Boettger's screening, in a split-valence basis, with 30% exact and 70% non-collinear Slater exchange, whose spin part is scaled where a transition metal's spin would otherwise change. In tests that scaling itself lowered a state by up to 0.14 eV (2% of an ionisation energy), and which states had it isn't recorded. The shift can also miss much of a degenerate level's lowering, which matters most in small radicals of heavy metals. Adiabatic values and thresholds are for 0 K, with the same unscaled zero-point energies. Vertical ones have none. An affinity is positive where the anion lies below the neutral.", "neutrals_whose_search_was_refined_in_PBE0-D3(BJ)_in_dft": ["ZrCl2(NEt2)", "ZrCl2", "NEt2"]}, "checks_against_measurements": ["On 24 measured vertical ionisation energies of transition metals' compounds (d⁰ and d¹⁰ halides and oxides, metallocenes and two carbonyls), ωB97M-V is off by a mean of 0.22 eV (2.3%), which passes the limit of 5% that was set beforehand, as do its trends. It had no case like this one, so this counts as unchecked.", "On 23 measured adiabatic ionisation energies of transition metals' compounds (small oxides, carbonyls, Cp compounds and three monofluorides), ωB97M-V is off by a mean of 0.22 eV (2.9%), which passes the limit of 5% that was set beforehand, as do its trends. It had no case like this one, so this counts as unchecked.", "On 36 measured adiabatic electron affinities of transition metals' compounds (mostly oxides and carbonyls, with only two halides), ωB97M-V is off by a mean of 0.20 eV (9.8%), which passes the limit of 12% that was set beforehand, as do its trends. It had no case like this one, so this counts as unchecked.", "On 14 measured vertical detachment energies (two thirds of them of metal halides' closed-shell anions), ωB97M-V is off by a mean of 0.13 eV (2.7%), but that is too few to judge. It gave no value for 1 more. Its mean signed error is -2.0%, and its largest is 0.22 eV. Its differences between related molecules are 17% off, and 5 of the 5 that are clearly not zero have the right sign. The other methods' mean errors are PBE0-D3(BJ) 11.1% on 14, r²SCAN-D4 15.0% on 14, B2GP-PLYP-D3(BJ) 5.4% on 14, CCSD(T) 1.2% on 14.", "On 16 measured thresholds of dissociative ionisation (of halomethanes, three hydrides and three carbonyls), ωB97M-V is off by a mean of 0.25 eV (2.1%), which passes the limit of 3% that was set beforehand, as do its trends. It had no case like this one, so this counts as unchecked.", "Vertical affinities and the other thresholds have no check of their own."], "check_of_the_search": "120 of these molecules, of up to 25 atoms, were drawn at random and calculated again from other starts, with twice the search. Of 63 main-group ones, 59 kept their ionisation energies and adiabatic affinity within 0.05 eV (about 0.5% of an ionisation energy), and in 1 a value changed by over 0.2 eV or only one search found the ion. Of 57 with a transition metal, 54 kept their ionisation energies and adiabatic affinity within 0.05 eV (about 0.5% of an ionisation energy), and in none a value changed by over 0.2 eV or only one search found the ion.", "check_in_a_second_code": "Psi4 1.11 repeated ωB97M-V's single points for 56 small molecules drawn at random, from its own first guess and with no search for the electronic state. Of 99 adiabatic ionisation energies and affinities, 88 agree within 0.02 eV (about 0.2% of an ionisation energy, or 1% of an affinity), and 9 differ by over 0.1 eV. In 8 of those Psi4's total energies are the higher, as they would be if it stopped in a higher state. The median difference is 0.3 meV. ", "doubts": ["Some of these results are doubtful; see the notes after them."], "ionisation": {"vertical_ionisation_energy": {"eV": {"ωB97M-V": 6.84, "PBE0-D3(BJ)": 6.8, "r²SCAN-D4": 6.77, "B2GP-PLYP-D3(BJ)": 6.74}, "agreement": "They agree on its sign, and span 0.10 eV (1% of ωB97M-V's).", "of_which_eV": {"spin–orbit": 0.0}}, "adiabatic_ionisation_energy": {"the_ion_is": "rearranged", "eV": {"ωB97M-V": 6.49, "PBE0-D3(BJ)": 6.44, "r²SCAN-D4": 6.45, "B2GP-PLYP-D3(BJ)": 6.41}, "agreement": "They agree on its sign, and span 0.08 eV (1% of ωB97M-V's).", "of_which_eV": {"zero-point": 0.01, "spin–orbit": 0.0}}, "the_ion's_relaxation_from_the_neutral's_structure_in_ωB97M-V_eV": -0.36, "the_orbital_that_is_emptied_in_ωB97M-V": {"percent_on": {"Zr 4d": 70, "Zr 5s": 25, "beyond the free atoms' filled and partly filled shells": 5}, "rms_radius_Å": 1.6, "without_that_electron_it_is_a": "singlet"}, "notes": ["ZrCl2(NEt2)⁺ has 1 new Zr–C contact at a bonding distance (2.48 Å).", "A spectrum is unlikely to show the adiabatic value, since that form is so unlike the neutral, and a barrier may lie between them.", "In the search's def2-SVP, the lowest form with the neutral's bonds is a singlet 0.3 eV higher, which may not be a minimum."]}, "attachment": {"vertical_electron_affinity": {"eV": {"ωB97M-V": 0.7, "PBE0-D3(BJ)": 0.57, "r²SCAN-D4": 0.52, "B2GP-PLYP-D3(BJ)": 0.7}, "agreement": "They agree on its sign, and span 0.18 eV (26% of ωB97M-V's).", "of_which_eV": {"spin–orbit": 0.0}}, "adiabatic_electron_affinity": {"eV": {"ωB97M-V": 0.83, "PBE0-D3(BJ)": 0.65, "r²SCAN-D4": 0.61, "B2GP-PLYP-D3(BJ)": 0.78}, "agreement": "They agree on its sign, and span 0.22 eV (27% of ωB97M-V's).", "of_which_eV": {"zero-point": 0.04, "spin–orbit": 0.0}}, "anion's_vertical_detachment_energy": {"eV": {"ωB97M-V": 0.87, "PBE0-D3(BJ)": 0.72, "r²SCAN-D4": 0.66, "B2GP-PLYP-D3(BJ)": 0.83}, "agreement": "They agree on its sign, and span 0.21 eV (24% of ωB97M-V's).", "of_which_eV": {"spin–orbit": 0.0}}, "the_ion's_relaxation_from_the_neutral's_structure_in_ωB97M-V_eV": -0.09, "the_extra_electron's_orbital_in_the_relaxed_anion_in_ωB97M-V": {"percent_on": {"Zr 4d": 62, "Zr 5s": 34}, "rms_radius_Å": 2.0, "without_that_electron_it_is_a": "doublet"}}, "breaking": {"a_threshold_is": "The least energy that an electron has to bring, for two parts at rest in their lowest forms. An ion can appear later than that, since no barrier or rate of breaking is calculated, and attachment happens only at the molecule's resonances, which aren't calculated either. A negative threshold means that the step gives out energy. To break a bond into neutrals or an ion pair, an electron usually has to excite the molecule first, which can take several eV more than the energy given. Only the breaks that are listed were calculated, and another, such as one within a ligand or the loss of H2 or HX, may need less.", "breaks": [{"parts": [{"species": "ZrCl(NEt2)", "name": "chloro(diethylamido)zirconium", "spins": {"ZrCl(NEt2)": "triplet", "ZrCl(NEt2)⁺": "doublet", "ZrCl(NEt2)⁻": "doublet"}, "in_ωB97M-V_eV": {"adiabatic ionisation energy, to ZrCl(NEt2)⁺ (rearranged)": 5.71, "adiabatic electron affinity": 0.88}, "notes": ["ZrCl(NEt2)⁺ has 1 new Zr–C contact at a bonding distance (2.49 Å).", "In the search's def2-SVP, the lowest form with the neutral's bonds is a doublet 0.3 eV higher, which may not be a minimum."]}, {"species": "Cl", "name": "chlorine atom", "spins": {"Cl": "doublet", "Cl⁺": "triplet", "Cl⁻": "singlet"}, "in_ωB97M-V_eV": {"adiabatic ionisation energy": 12.99, "adiabatic electron affinity": 3.59}}], "thresholds": [{"bond dissociation energy at 0 K": "ZrCl2(NEt2) → ZrCl(NEt2) + Cl", "eV": {"ωB97M-V": 5.46, "PBE0-D3(BJ)": 5.35, "r²SCAN-D4": 5.39, "B2GP-PLYP-D3(BJ)": 5.46}, "agreement": "They agree on its sign, and span 0.11 eV (2% of ωB97M-V's).", "of_which_eV": {"zero-point": -0.04, "spin–orbit": -0.05}}, {"dissociative ionisation": "e⁻ + ZrCl2(NEt2) → ZrCl(NEt2)⁺ (rearranged) + Cl + 2 e⁻", "eV": {"ωB97M-V": 11.17, "PBE0-D3(BJ)": 11.1, "r²SCAN-D4": 11.15, "B2GP-PLYP-D3(BJ)": 11.15}, "agreement": "They agree on its sign, and span 0.07 eV (1% of ωB97M-V's).", "of_which_eV": {"zero-point": -0.02, "spin–orbit": -0.04}, "dissociation_energy_of_ZrCl2(NEt2)⁺_into_these_in_ωB97M-V_eV": 4.68}, {"dissociative ionisation": "e⁻ + ZrCl2(NEt2) → ZrCl(NEt2) + Cl⁺ + 2 e⁻", "eV": {"ωB97M-V": 18.45, "PBE0-D3(BJ)": 18.32, "r²SCAN-D4": 18.41, "B2GP-PLYP-D3(BJ)": 18.35}, "agreement": "They agree on its sign, and span 0.13 eV (1% of ωB97M-V's).", "of_which_eV": {"zero-point": -0.04, "spin–orbit": -0.02}, "dissociation_energy_of_ZrCl2(NEt2)⁺_into_these_in_ωB97M-V_eV": 11.96}, {"dissociative attachment": "e⁻ + ZrCl2(NEt2) → ZrCl(NEt2)⁻ + Cl", "eV": {"ωB97M-V": 4.58, "PBE0-D3(BJ)": 4.66, "r²SCAN-D4": 4.69, "B2GP-PLYP-D3(BJ)": 4.68}, "agreement": "They agree on its sign, and span 0.11 eV (2% of ωB97M-V's).", "of_which_eV": {"zero-point": -0.07, "spin–orbit": -0.06}, "dissociation_energy_of_ZrCl2(NEt2)⁻_into_these_in_ωB97M-V_eV": 5.4}, {"dissociative attachment": "e⁻ + ZrCl2(NEt2) → ZrCl(NEt2) + Cl⁻", "eV": {"ωB97M-V": 1.88, "PBE0-D3(BJ)": 1.83, "r²SCAN-D4": 1.81, "B2GP-PLYP-D3(BJ)": 1.95}, "agreement": "They agree on its sign, and span 0.14 eV (7% of ωB97M-V's).", "of_which_eV": {"zero-point": -0.04, "spin–orbit": -0.01}, "dissociation_energy_of_ZrCl2(NEt2)⁻_into_these_in_ωB97M-V_eV": 2.7}, {"ion pair": "e⁻ + ZrCl2(NEt2) → ZrCl(NEt2)⁺ (rearranged) + Cl⁻ + e⁻", "eV": {"ωB97M-V": 7.58, "PBE0-D3(BJ)": 7.58, "r²SCAN-D4": 7.58, "B2GP-PLYP-D3(BJ)": 7.64}, "agreement": "They agree on its sign, and span 0.06 eV (1% of ωB97M-V's).", "of_which_eV": {"zero-point": -0.02, "spin–orbit": 0.0}}]}, {"parts": [{"species": "ZrCl2", "name": "zirconium dichloride", "spins": {"ZrCl2": "triplet", "ZrCl2⁺": "doublet", "ZrCl2⁻": "doublet"}, "in_ωB97M-V_eV": {"adiabatic ionisation energy": 7.2, "adiabatic electron affinity": 1.56}}, {"species": "NEt2", "name": "diethylaminyl radical", "spins": {"NEt2": "doublet", "NEt2⁺": "singlet", "NEt2⁻": "singlet"}, "in_ωB97M-V_eV": {"adiabatic ionisation energy, to NEt2⁺ (rearranged)": 5.09, "adiabatic electron affinity": 0.66}, "notes": ["NEt2⁺ has 1 stretched or broken C–H bond (1.97 Å) and 1 new N–H contact at a bonding distance (1.02 Å).", "In the search's def2-SVP, the lowest form with the neutral's bonds is a triplet 3.6 eV higher, which may not be a minimum."]}], "thresholds": [{"bond dissociation energy at 0 K": "ZrCl2(NEt2) → ZrCl2 + NEt2", "eV": {"ωB97M-V": 4.08, "PBE0-D3(BJ)": 4.0, "r²SCAN-D4": 3.94, "B2GP-PLYP-D3(BJ)": 4.24}, "agreement": "They agree on its sign, and span 0.30 eV (7% of ωB97M-V's).", "of_which_eV": {"zero-point": -0.12, "spin–orbit": -0.01}}, {"dissociative ionisation": "e⁻ + ZrCl2(NEt2) → ZrCl2⁺ + NEt2 + 2 e⁻", "eV": {"ωB97M-V": 11.28, "PBE0-D3(BJ)": 11.23, "r²SCAN-D4": 11.14, "B2GP-PLYP-D3(BJ)": 11.47}, "agreement": "They agree on its sign, and span 0.33 eV (3% of ωB97M-V's).", "of_which_eV": {"zero-point": -0.11, "spin–orbit": 0.0}, "dissociation_energy_of_ZrCl2(NEt2)⁺_into_these_in_ωB97M-V_eV": 4.79}, {"dissociative ionisation": "e⁻ + ZrCl2(NEt2) → ZrCl2 + NEt2⁺ (rearranged) + 2 e⁻", "eV": {"ωB97M-V": 9.17, "PBE0-D3(BJ)": 9.17, "r²SCAN-D4": 9.2, "B2GP-PLYP-D3(BJ)": 9.3}, "agreement": "They agree on its sign, and span 0.13 eV (1% of ωB97M-V's).", "of_which_eV": {"zero-point": 0.01, "spin–orbit": -0.01}, "dissociation_energy_of_ZrCl2(NEt2)⁺_into_these_in_ωB97M-V_eV": 2.68}, {"dissociative attachment": "e⁻ + ZrCl2(NEt2) → ZrCl2⁻ + NEt2", "eV": {"ωB97M-V": 2.52, "PBE0-D3(BJ)": 2.73, "r²SCAN-D4": 2.61, "B2GP-PLYP-D3(BJ)": 2.77}, "agreement": "They agree on its sign, and span 0.25 eV (10% of ωB97M-V's).", "of_which_eV": {"zero-point": -0.13, "spin–orbit": -0.03}, "dissociation_energy_of_ZrCl2(NEt2)⁻_into_these_in_ωB97M-V_eV": 3.35}, {"dissociative attachment": "e⁻ + ZrCl2(NEt2) → ZrCl2 + NEt2⁻", "eV": {"ωB97M-V": 3.42, "PBE0-D3(BJ)": 3.42, "r²SCAN-D4": 3.34, "B2GP-PLYP-D3(BJ)": 3.57}, "agreement": "They agree on its sign, and span 0.23 eV (7% of ωB97M-V's).", "of_which_eV": {"zero-point": -0.2, "spin–orbit": -0.01}, "dissociation_energy_of_ZrCl2(NEt2)⁻_into_these_in_ωB97M-V_eV": 4.25}, {"ion pair": "e⁻ + ZrCl2(NEt2) → ZrCl2⁻ + NEt2⁺ (rearranged) + e⁻", "eV": {"ωB97M-V": 7.62, "PBE0-D3(BJ)": 7.9, "r²SCAN-D4": 7.87, "B2GP-PLYP-D3(BJ)": 7.83}, "agreement": "They agree on its sign, and span 0.28 eV (4% of ωB97M-V's).", "of_which_eV": {"zero-point": 0.0, "spin–orbit": -0.03}}]}], "notes": ["In ωB97M-V the lowest dissociative ionisation here is e⁻ + ZrCl2(NEt2) → ZrCl2 + NEt2⁺ (rearranged) + 2 e⁻, at 9.17 eV. It's the lowest in the other methods too.", "Of the thresholds given, the lowest whose ion keeps its own bonds is e⁻ + ZrCl2(NEt2) → ZrCl2⁺ + NEt2 + 2 e⁻, at 11.28 eV.", "In ωB97M-V the lowest dissociative attachment here is e⁻ + ZrCl2(NEt2) → ZrCl(NEt2) + Cl⁻, at 1.88 eV. It's the lowest in the other methods too."]}, "structures": [{"species": "ZrCl2(NEt2)", "spin": "doublet", "⟨S²⟩_in_ωB97M-V": 0.75, "in_ωB97X-D3(BJ)": {"parts": [{"part": "Zr", "count": 1, "Hirshfeld_charge_e": 0.51, "Hirshfeld_spin": 0.94}, {"part": "Cl", "count": 1, "distances_Å": {"Zr–Cl": 2.372}, "Hirshfeld_charge_e": -0.25, "Hirshfeld_spin": 0.01}, {"part": "Cl", "count": 1, "distances_Å": {"Zr–Cl": 2.358}, "Hirshfeld_charge_e": -0.23, "Hirshfeld_spin": 0.02}, {"part": "NEt2", "count": 1, "distances_Å": {"Zr–N": 1.993}, "Hirshfeld_charge_e": -0.03, "Hirshfeld_spin": 0.02}], "angles_degrees": {"Cl–Zr–Cl": [121], "Cl–Zr–N": [118, 120]}, "zero_point_energy_eV": 3.854, "atoms_Å": "Zr 0.000 0.000 0.000; Cl -0.779 2.201 0.413; Cl 1.422 -1.100 1.525; C -1.210 0.782 -3.546; C -1.528 -0.120 -2.356; N -0.367 -0.807 -1.784; C 0.204 -1.861 -2.605; C 1.326 -2.588 -1.876; H -2.121 1.291 -3.899; H -0.800 0.207 -4.390; H -0.474 1.550 -3.261; H -1.995 0.501 -1.562; H -2.299 -0.866 -2.626; H -0.592 -2.578 -2.882; H 0.592 -1.439 -3.550; H 0.959 -3.063 -0.952; H 2.137 -1.893 -1.602; H 1.759 -3.373 -2.513"}}, {"species": "ZrCl2(NEt2)⁺", "spin": "singlet", "spins_relaxed": ["singlet", "triplet"], "starts_relaxed": {"by the learned potential": 34, "by DFT": 4}, "in_ωB97X-D3(BJ)": {"parts": [{"part": "Zr", "count": 1, "Hirshfeld_charge_e": 0.82}, {"part": "Cl", "count": 2, "distances_Å": {"Zr–Cl": 2.297}, "Hirshfeld_charge_e": -0.11}, {"part": "NEt2", "count": 1, "distances_Å": {"Zr–N": 1.924}, "Hirshfeld_charge_e": 0.41}], "angles_degrees": {"Cl–Zr–Cl": [115], "Cl–Zr–N": [108, 113]}, "zero_point_energy_eV": 3.868, "atoms_Å": "Zr 0.000 0.000 0.000; Cl 1.955 0.893 0.810; Cl -0.516 -2.086 0.825; C -2.109 0.904 -0.944; C -1.397 0.373 -2.215; N -0.031 -0.087 -1.922; C 0.789 -0.542 -3.043; C 2.136 -1.036 -2.541; H -3.085 1.333 -1.208; H -1.583 1.767 -0.464; H -2.379 0.122 -0.194; H -2.003 -0.440 -2.649; H -1.351 1.205 -2.937; H 0.244 -1.346 -3.567; H 0.913 0.293 -3.753; H 2.012 -1.867 -1.825; H 2.704 -0.225 -2.057; H 2.742 -1.414 -3.376"}}, {"species": "ZrCl2(NEt2)⁻", "spin": "singlet", "spins_relaxed": ["singlet", "triplet"], "electronic_energies_of_other_low_spins_over_this_one_eV": {"triplet": {"ωB97M-V": 0.23, "PBE0-D3(BJ)": 0.04, "r²SCAN-D4": 0.0, "B2GP-PLYP-D3(BJ)": 0.28}}, "starts_relaxed": {"by the learned potential": 60, "by DFT": 6}, "in_ωB97X-D3(BJ)": {"parts": [{"part": "Zr", "count": 1, "Hirshfeld_charge_e": 0.03}, {"part": "Cl", "count": 1, "distances_Å": {"Zr–Cl": 2.427}, "Hirshfeld_charge_e": -0.35}, {"part": "Cl", "count": 1, "distances_Å": {"Zr–Cl": 2.41}, "Hirshfeld_charge_e": -0.34}, {"part": "NEt2", "count": 1, "distances_Å": {"Zr–N": 2.043}, "Hirshfeld_charge_e": -0.34}], "angles_degrees": {"Cl–Zr–Cl": [127], "Cl–Zr–N": [113, 119]}, "zero_point_energy_eV": 3.818, "atoms_Å": "Zr 0.000 0.000 0.000; Cl -0.663 2.330 0.143; Cl 1.230 -1.262 1.644; C -1.327 0.743 -3.535; C -1.590 -0.200 -2.356; N -0.404 -0.842 -1.818; C 0.173 -1.863 -2.655; C 1.271 -2.629 -1.925; H -2.265 1.214 -3.878; H -0.886 0.206 -4.391; H -0.628 1.538 -3.232; H -2.070 0.383 -1.543; H -2.346 -0.961 -2.642; H -0.617 -2.577 -2.981; H 0.597 -1.433 -3.587; H 0.869 -3.129 -1.029; H 2.062 -1.938 -1.588; H 1.727 -3.391 -2.579"}}], "notes_on_the_results": {"doubts": ["The methods disagree on the spin of ZrCl(NEt2): the singlet is lower in ωB97M-V, by up to 0.05 eV. The relaxed ZrCl(NEt2) is taken as the triplet in every method."]}, "run_times": ["ωB97X-D3(BJ) relaxations of a neutral species, with its vibrations, and its single points in four functionals and with spin–orbit coupling, and its ions at that structure, its Hartree–Fock orbitals and its dipole in small fields, in PySCF, 2 runs (17 to 18 atoms): 2,045 to 2,361 s each on 8 vCPUs (AMD EPYC).", "search over the ions' shapes, conformers and spins, with the learned potential OrbMol-v2, 4 runs (3 to 18 atoms): 17 to 168 s each on 4 vCPUs (AMD EPYC).", "ωB97X-D3(BJ) relaxations of a cation, with its vibrations, and its single points in four functionals and with spin–orbit coupling, in PySCF, 2 runs (17 to 18 atoms): 1,248 to 1,563 s each on 8 vCPUs (AMD EPYC, Intel Xeon).", "ωB97X-D3(BJ) relaxations of an anion, with its vibrations, and its single points in four functionals and with spin–orbit coupling, in PySCF, 2 runs (17 to 18 atoms): 1,361 to 4,119 s each on 8 vCPUs (AMD EPYC).", "search over shapes, conformers and spins, with the learned potential OrbMol-v2 (17 atoms): 102 s on 4 vCPUs (AMD EPYC).", "ωB97X-D3(BJ) relaxations of a neutral species, with its vibrations, and its single points in four functionals and with spin–orbit coupling, and its ions at that structure, its Hartree–Fock orbitals and its dipole in small fields, in PySCF, 3 runs (1 to 15 atoms): 20 to 705 s each on 4 vCPUs (AMD EPYC).", "ωB97X-D3(BJ) relaxations of a cation, with its vibrations, and its single points in four functionals and with spin–orbit coupling, in PySCF, 3 runs (1 to 15 atoms): 14 to 371 s each on 4 vCPUs (AMD EPYC).", "ωB97X-D3(BJ) relaxations of an anion, with its vibrations, and its single points in four functionals and with spin–orbit coupling, in PySCF, 3 runs (1 to 15 atoms): 13 to 561 s each on 4 vCPUs (AMD EPYC)."]}